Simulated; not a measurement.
{"formula": "PbAmI4", "space_group": "C2/m", "property": "refractive index and optical absorption", "method": {"name": "r²SCAN+rVV10 by independent particles, moved to HSE06's gap, without excitons, local fields, phonons or spin–orbit coupling", "program": "dft", "known_error": "In our test on PbTe, whose gap spin–orbit coupling nearly closes, this method falsely made it a solar cell of 28% efficiency."}, "notes": ["Spin–orbit coupling, which is left out, may change the gap and this spectrum.", "The onsets share the error of HSE06's gap. We have no test on such magnets, and in our tests on four magnetic dioxides of actinides HSE06 missed the measured gap by 0.3 eV on average.", "The remaining notes are on the crystal's structure and ground state.", "Nearly all the compounds of Am from which the hull is built are copies of like elements' compounds, so a missing competing phase is likelier than usual.", "A partly filled 5f shell has several states in r²SCAN, and a calculation can end in one that is up to 0.1 eV per atom above the lowest, with another gap and another ranking of the magnetic orders. In our tests against measurement, r²SCAN bound trivalent americium too weakly, by about 0.8 eV for each Am atom, and tetravalent by 0.4. So it can make americium divalent where it really isn't.", "The ground state's moments on americium are the spins alone, without the orbital moments that spin–orbit coupling brings. In trivalent americium, the usual kind, the orbital moment cancels the spin, so americium may really have no moment.", "r²SCAN puts the filled 5f levels of americium too high and the empty ones too low, so the real gap may be much wider than r²SCAN's, as it was by 1.5 to 2 eV in our tests of three dioxides.", "With spin–orbit coupling a gap in r²SCAN+rVV10 is usually too narrow, so it needn't be nearer the real one than the gap without.", "r²SCAN+rVV10 can choose the wrong magnetic order, or give one to a crystal that really has none."], "caution": "Some of these results are doubtful; see the notes after them.", "values": {"refractive_index_at_long_wavelengths": 2.24, "electronic_permittivity": 5.04, "refractive_index_at_589_nm": 2.5, "refractive_index_at_589_nm_by_polarisation": {"nearly perpendicular to the bc plane": 2.32, "at 3° from c": 2.45, "along b": 2.72}, "birefringence_at_long_wavelengths": 0.113, "birefringence_at_589_nm": 0.4, "abbe_number": null, "onset_of_direct_absorption_at_1_per_μm_eV": 2.19, "onset_above_band_gap_eV": 0.36, "onset_of_direct_absorption_at_10_per_μm_eV": 3.04, "direct_absorption_at_589_nm_per_μm": 0.45, "efficiency_of_an_ideal_solar_cell_0.5_μm_thick_by_direct_absorption_percent": 16.9}, "structure": {"cell": {"a": 16.114, "b": 4.571, "c": 7.96, "beta": 119.44}, "sites": [["Pb", "2a", 0, 0, 0], ["Am", "2d", 0, 0.5, 0.5], ["I", "4i", 0.1317, 0, 0.7973], ["I", "4i", 0.3674, 0, 0.6994]], "relaxed_in": "r²SCAN+rVV10", "starting_structure": "a guess, made by putting other elements into another crystal's structure, with its cell estimated from like compounds, by learned potentials and a fit to DFT's volumes"}, "ground_state": {"method": "r²SCAN+rVV10", "program": "dft", "energy_above_hull_meV_per_atom": 7, "magnetic_order": "antiferromagnetic", "kind_of_order_is_decided_in_this_method": false}, "notes_on_the_results": {"notes": ["Spin–orbit coupling takes much of r²SCAN+rVV10's gap, so this spectrum, which lacks it, may be far from the real one.", "Every transition is moved up by 1.03 eV, which makes the least direct gap 1.89 eV, as in HSE06. The band gap in HSE06 is 1.83 eV, and without phonons nothing is absorbed between the two.", "The transition across r²SCAN+rVV10's least direct gap is forbidden or nearly so: its Kane energy 2|p|²/m is under 0.01 eV. The first transition at that point whose mean Kane energy is 1 eV or more lies 2.34 eV higher.", "Direct absorption that is under 1 per μm, but can still matter in a thick piece, begins at the least direct gap of 1.89 eV.", "Some polarisation reaches 1 per μm at 2.12 eV, and at 2.45 eV all of them do, a spread of 0.33 eV. The first polarisation lies along b and the last along a, 90° apart.", "Up to 9 eV, the mean ε₂, smoothed by 0.1 eV, has peaks of 1.3 at 2.4 eV, 1.7 at 3.1 eV, 12 at 5.5 eV and 4.9 at 8.6 eV.", "Light of 589 nm lies above the direct gap, so the index there is the real part of a complex one, which we haven't tested and which can change fast with the wavelength. The mean index doesn't rise from 656 nm to 486, where it is 2.40 and 2.38, so it has no Abbe number.", "Sunlight (AM1.5G) offers 18.8 mA/cm² above the band gap of 1.83 eV, of which a film 500 nm thick on a mirror, with no reflection at its front, absorbs 12.1 by direct transitions. With only the radiative loss of a perfect absorber with that gap, a film's efficiency would be 16.9%. That is as uncertain as the absorption near the edge.", "The shift exceeds the gap that it corrects, so the strength of the absorption near the edge is uncertain. Where that absorption is strong, the index is uncertain too, even at long wavelengths. In a magnet one shift for all transitions is crude, and those within an ion's own shell, which colour many such crystals, are missing. Local fields would lower the index and the absorption most for light polarised perpendicular to its layers. In our tests on four layered semiconductors, that index less the one within the layers was 0.2 to 0.6 too high, so a large birefringence may be half the real one, and a small one many times too small or of the wrong sign. With Pb and Am, spin–orbit coupling could lower the edge by anything from almost nothing to about 1.2 eV, and no value from this spectrum is corrected for that. If p, d or f levels of Pb, Am and I form a band edge, spin–orbit coupling mixes them, which can brighten a weak or forbidden transition, though not one that parity forbids, and can shrink the spread between polarisations. r²SCAN+rVV10 misplaces the f levels of Am, so the transitions from or to them are unreliable.", "The remaining notes are on the crystal's structure and ground state.", "The magnetic order is undecided, since the lowest states are too close to rank with confidence."]}, "run_times": {"this_property": ["HSE06 single point with band energies (12 atoms, 24 k-points, bands at 5 k-points, spin-polarised): 12 min on 32 vCPUs (Intel Xeon).", "PBEsol+U single point (12 atoms, 12 k-points, spin-polarised): 32 s on 4 vCPUs (Intel Xeon).", "HSE06 single point (12 atoms, 24 k-points, spin-polarised): 3.6 min on 32 vCPUs (Intel Xeon).", "r²SCAN+rVV10 single point with independent-particle optics, 2 runs (12 atoms, 100 k-points, spin-polarised): 2.0 min (1 k-point for the optics, 46 empty bands) and 34 min (109 empty bands, k·p interpolation between the k-points) on 16 vCPUs (Intel Xeon).", "Together these used 18 vCPU-hours."]}}